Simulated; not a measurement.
{"property": "core-level binding energies and their shifts (XPS)", "surface": "α-cristobalite SiO₂(101) with 4.9 single silanols per nm²", "species": "What this step leaves on the surface.", "step": "Ligand swap with a co-reactant, on α-cristobalite SiO₂(101) with 4.9 single silanols per nm²: first Sb(OEt)₃ binds at O–H and loses OEt as EtOH; and in this step Sb(SiMe₃)₃ binds to the grafted group, whose OEt leaves with one SiMe₃", "equation": "O–Sb(OEt)₂* + Sb(SiMe₃)₃ → O–Sb(OEt)(Sb(SiMe₃)₂)* + SiMe₃(OEt)", "notation": "A star marks what is bound to the surface. The atoms before a grafted atom count the surface's hydrogens that its ligands have taken, and it may be bonded to more. OEt is ethoxo and SiMe₃ is trimethylsilyl.", "molecules": ["Sb(OEt)₃, triethoxoantimony", "Sb(SiMe₃)₃, tris(trimethylsilyl)antimony"], "structure_from": "r²SCAN+rVV10 in our DFT code relaxed it, after a search with a learned potential. In that functional the step's energy is -1.07 eV, where a negative one is downhill. That doesn't show that the step occurs, and the product may have lower forms.", "series": ["Core levels after a step on α-cristobalite SiO₂(101) with 4.9 single silanols per nm²: first M(OEt)₃ binds at O–H and loses OEt as EtOH; and in this step Sb(SiMe₃)₃ binds to the grafted group, whose OEt leaves with one SiMe₃, changing the central atom M", "Core levels after a step on α-cristobalite SiO₂(101) with 4.9 single silanols per nm²: first SbL₃ binds at O–H and loses L as HL; and in this step Sb(SiMe₃)₃ binds to the grafted group, whose L leaves with one SiMe₃, changing the ligand L", "Core levels after a step on α-cristobalite SiO₂(101) with 4.9 single silanols per nm²: first Sb(OEt)₃ binds at O–H and loses OEt as EtOH; and in this step a molecule binds to the grafted group, whose OEt leaves with one SiMe₃, changing the molecule"], "slab": "The slab was cut from the bulk crystal, with two sheets of tetrahedra. Its lowest layers are held at the bulk's places, and their cut bonds are capped with H. Its top was annealed with the learned potential PET-MAD-S 1.6, and r²SCAN+rVV10 then chose among several forms. Here its cell has 65 O, 34 Si, 38 H, 2 Sb and 8 C in all, on 1.63 nm², which makes 0.61 of the added species per nm².", "definition": "A binding energy is the energy that takes one electron out of that atom's core shell, with the other electrons relaxed and the nuclei held, as in the main line of an X-ray photoelectron spectrum (XPS). It counts from the clean face's vacuum level, with the substrate's own lines held where they are on the clean face, as spectra are aligned in practice. A measured spectrum counts from the sample's Fermi level, and so lies several eV lower, so it's the distances between the lines here, the substrate's included, that compare with one. A shift is this line less the other, so that a positive one is a higher binding energy. Its initial-state part is the change in the depth of the shell's Kohn–Sham level without a hole, and its final-state part is the rest, which is negative where the hole is better screened. Satellites, multiplets and vibrations are left out.", "method": "Plane-wave PAW DFT in VASP 6.6.1, in r²SCAN, HSE06 and PBEsol, all on that one structure, with a cutoff of 450 eV, real-space projectors, Gaussian smearing of 0.05 eV, the Γ point, and the Coulomb kernel cut off across the vacuum. The PAW files are O, Si_GW, H, Sb_d_GW and C. Each energy is the difference of two self-consistent total energies, with and without the hole (ΔSCF). The hole is spherical and has no spin, and the rest of the core is frozen. The runs have no spin. The electron leaves the slab. Our own classical correction turns the thin slab, with a hole in every cell, into a thick solid with one hole. It treats the hole as a charge in a layered dielectric (after Komsa and Pasquarello, Phys. Rev. Lett. 110, 095505, 2013), whose permittivity is the slab's own answer to a field in r²SCAN. With a hole the bands' fillings are held, with few or no empty bands, so VASP's warnings of too few bands and of their order are expected. The energy is minimised until a step gains under 3 meV, or for at most 16 steps (twice, if those still gain over 30), in PBEsol from the ground state's orbitals, and then in each other functional from the last one's. That aims at the state which grows out of the ground state, though where the hole pulls an empty level down, electrons can drift into it. Charges are Bader's, from critic2, and count the hole's own. They're only a rough guide to a shift, since a hole makes its atom's basin swell, and the border between two atoms of one element moves easily. So a species' gain of Bader electrons overstates what the hole draws from the slab, most of all where its atom is bonded to the surface. A bond here is a distance within about 0.4 Å of the sum of two covalent radii. For H that is 0.3 Å, so a line's fragment may be named without an H that bridges to the surface.", "scale": "The calculation gives only differences, so each functional is made to match one measured line of each element, which no shift depends on: Sb 3d5/2 at 528.2 eV from the Fermi level in antimony (as given by the X-Ray Data Booklet), with HSE06 made to match r²SCAN on SbH3 gas instead; Si 2p3/2 at 107.1 eV in SiH4 gas (our estimate from the 107.3 eV that Ozaki et al., 2016 give for Si 2p, which we take for the doublet's centre); O 1s at 539.9 eV in H2O gas (as given by Ozaki et al., 2016); C 1s at 290.84 eV in CH4 gas (as given by Wang and Chong, 2025). ", "known_errors": "Our lab check was on OH, water and small molecules on oxides, half of them on TiO₂. r²SCAN missed 14 measured shifts between two lines of one element in one sample by 0.30 eV on average, or 11% of their mean size (HSE06 by 0.31 eV and PBEsol by 0.29 eV), and by 1.1 at most, and had the right sign in 14 of the 14 of 0.2 eV or more. It missed 4 distances between lines of unlike elements by 0.34 eV on average, or 0.16% (HSE06 by 0.26 eV and PBEsol by 0.53 eV), and by 0.5 at most. That met our own marks. It had no case like this one, with such a species on this sort of substrate, so these values' errors may be larger. The scale of Sb is set in a metallic crystal, and carries over to other materials less well. On such scales r²SCAN's binding energies of gases were off from measurements by -0.1 to +0.1 eV for Sn, -1.2 to -0.3 eV for Ti, -1.1 to -0.3 eV for Cr, +0.3 to +0.4 eV for Fe and +0.2 to +0.9 eV for Co (at most 0.3%), and no other element was tested. A distance between such a line and another element's has that error too, and shifts between like compounds should be surer. On the molecules by which we chose the PAW files, r²SCAN's shifts differed on average from those of all-electron PySCF, whose whole core relaxes, by 0.01 eV for Sb (0%; 3 molecules; 0.03 eV in the final-state part alone), 0.18 eV for Si (7%; 6 molecules; 0.11 eV in the final-state part alone), 0.03 eV for O (2%; 8 molecules; 0.05 eV in the final-state part alone) and 0.05 eV for C (1%; 10 molecules; 0.03 eV in the final-state part alone). In tests on a few insulators and semiconductors, a line moved by 0.03 eV on average and 0.16 at most with the holes twice as far apart, at the same coverage (21 holes, in PBEsol); by 0.03 eV on average and 0.10 at most with a thicker slab (9 holes, in PBEsol); by 0.01 eV on average and 0.08 at most with a finer k-mesh (15 holes, in PBEsol); by 0.03 eV on average and 0.13 at most with a cutoff of 600 eV and exact projectors (9 holes, in r²SCAN). Between our thin slabs of one compound, the distance of the substrate's own lines from each other varies by up to about 0.4 eV (0.7 in SrTiO₃). No shift of a surface species from a free molecule was checked against measurements, and such a one also has the error of the face's vacuum level. The lines are for this coverage, and include the field of the species in the other cells. In three PBEsol tests outside metals, a quarter of the coverage moved a line by 0.14 to 0.37 eV, or 14 to 27% of the species' change to the vacuum level. A line also depends on its structure: bonds 0.02 Å shorter moved one molecule's Hf 4f by 0.22 eV.", "substrate": {"about": "Its own lines are of a hole on one atom near the clean slab's middle, which is only 4 Å under its outermost atoms, moved by their initial-state shifts to the mean of that element's atoms there.", "binding_energy_eV": {"Si 2p3/2": {"r²SCAN": 108.64, "HSE06": 108.69, "PBEsol": 108.4}, "O 1s": {"r²SCAN": 537.97, "HSE06": 537.95, "PBEsol": 537.94}}, "electronic_permittivity_in_the_slab's_middle_in_r²SCAN": 2.2, "change_of_the_vacuum_level_from_the_clean_face's_in_r²SCAN_eV": -0.9}, "lines": [{"line": "Sb 3d5/2", "atom": "Sb1", "which_is": "Sb in C8H23OSb2Si2, bonded to O and Sb, and to O of the surface", "atoms_like_it_with_itself": 1, "bond_lengths_ang": {"O": [1.99], "Sb": [2.82], "surface O": [1.96]}, "height_over_the_clean_face's_outermost_heavy_atom_ang": 1.5, "doubt": "Its energy was slow to settle, probably as electrons drifted into a level that the hole pulls down. So every functional's value may include some or all of that transfer, and a measured line may be split, or lie higher. ", "binding_energy_eV": {"r²SCAN": 535.48, "HSE06": 535.56, "PBEsol": 535.43}, "shifts": [{"from": "free Sb(OEt)3's Sb bonded to 3 O", "eV": {"r²SCAN": -0.41, "HSE06": -0.47, "PBEsol": -0.4}, "initial-state_part_in_r²SCAN_eV": 0.85, "final-state_part_in_r²SCAN_eV": -1.26}], "in_r²SCAN": {"bader_charge_without_and_with_the_hole_e": [1.34, 1.49], "species'_gain_of_bader_electrons_with_the_hole": 0.19, "correction_for_the_hole's_images_already_included_eV": 2.27}}, {"line": "Si 2p3/2", "atom": "Si2", "which_is": "Si in C8H23OSb2Si2, bonded to 3 C and Sb", "atoms_like_it_with_itself": 2, "bond_lengths_ang": {"C": [1.87, 1.87, 1.88], "Sb": [2.59]}, "height_over_the_clean_face's_outermost_heavy_atom_ang": 2.8, "doubt": "Its energy was slow to settle, probably as electrons drifted into a level that the hole pulls down. So every functional's value may include some or all of that transfer, and a measured line may be split, or lie higher. ", "binding_energy_eV": {"r²SCAN": 105.71, "HSE06": 105.75, "PBEsol": 105.78}, "shifts": [{"from": "the substrate's own line", "eV": {"r²SCAN": -2.94, "HSE06": -2.95, "PBEsol": -2.62}, "initial-state_part_in_r²SCAN_eV": -1.8, "final-state_part_in_r²SCAN_eV": -1.14}, {"from": "free Sb(SiMe3)3's Si bonded to 3 C and Sb", "eV": {"r²SCAN": 0.36, "HSE06": 0.37, "PBEsol": 0.38}, "initial-state_part_in_r²SCAN_eV": 0.88, "final-state_part_in_r²SCAN_eV": -0.52}], "in_r²SCAN": {"bader_charge_without_and_with_the_hole_e": [2.25, 1.22], "species'_gain_of_bader_electrons_with_the_hole": 0.08, "range_of_the_like_atoms'_initial-state_shifts_from_this_one_eV": [0.0, 0.07], "correction_for_the_hole's_images_already_included_eV": 2.32}}, {"line": "O 1s", "atom": "O3", "which_is": "O in C8H23OSb2Si2, bonded to C and Sb", "atoms_like_it_with_itself": 1, "bond_lengths_ang": {"C": [1.44], "Sb": [1.99]}, "hydrogen_bonds": ["accepted from O, 1.68 Å from the H"], "height_over_the_clean_face's_outermost_heavy_atom_ang": 1.6, "doubt": "Its energy was slow to settle, probably as electrons drifted into a level that the hole pulls down. So every functional's value may include some or all of that transfer, and a measured line may be split, or lie higher. ", "binding_energy_eV": {"r²SCAN": 537.1, "HSE06": 537.05, "PBEsol": 537.25}, "shifts": [{"from": "the substrate's own line", "eV": {"r²SCAN": -0.87, "HSE06": -0.9, "PBEsol": -0.69}, "initial-state_part_in_r²SCAN_eV": 0.15, "final-state_part_in_r²SCAN_eV": -1.02}, {"from": "free Sb(OEt)3's O bonded to C and Sb", "eV": {"r²SCAN": 0.14, "HSE06": 0.11, "PBEsol": 0.15}, "initial-state_part_in_r²SCAN_eV": 1.12, "final-state_part_in_r²SCAN_eV": -0.98}], "in_r²SCAN": {"bader_charge_without_and_with_the_hole_e": [-1.18, -0.71], "species'_gain_of_bader_electrons_with_the_hole": 0.13, "correction_for_the_hole's_images_already_included_eV": 2.26}}, {"line": "C 1s", "atom": "C4", "which_is": "C in C8H23OSb2Si2, bonded to 3 H and Si", "atoms_like_it_with_itself": 6, "bond_lengths_ang": {"H": [1.09, 1.09, 1.09], "Si": [1.87]}, "height_over_the_clean_face's_outermost_heavy_atom_ang": 4.1, "doubt": "Its energy was slow to settle, probably as electrons drifted into a level that the hole pulls down. So every functional's value may include some or all of that transfer, and a measured line may be split, or lie higher. ", "binding_energy_eV": {"r²SCAN": 289.82, "HSE06": 289.85, "PBEsol": 289.86}, "shifts": [{"from": "free Sb(SiMe3)3's C bonded to 3 H and Si", "eV": {"r²SCAN": 0.3, "HSE06": 0.32, "PBEsol": 0.29}, "initial-state_part_in_r²SCAN_eV": 0.74, "final-state_part_in_r²SCAN_eV": -0.44}], "in_r²SCAN": {"bader_charge_without_and_with_the_hole_e": [-0.73, -1.36], "species'_gain_of_bader_electrons_with_the_hole": 0.07, "range_of_the_like_atoms'_initial-state_shifts_from_this_one_eV": [-0.07, 0.28], "correction_for_the_hole's_images_already_included_eV": 2.42}}, {"line": "Sb 3d5/2", "atom": "Sb5", "which_is": "Sb in C8H23OSb2Si2, bonded to 2 Si and Sb", "atoms_like_it_with_itself": 1, "bond_lengths_ang": {"Si": [2.58, 2.59], "Sb": [2.82]}, "height_over_the_clean_face's_outermost_heavy_atom_ang": 2.2, "doubt": "Its energy was slow to settle, probably as electrons drifted into a level that the hole pulls down. So every functional's value may include some or all of that transfer, and a measured line may be split, or lie higher. ", "binding_energy_eV": {"r²SCAN": 533.41, "HSE06": 533.47, "PBEsol": 533.5}, "shifts": [{"from": "free Sb(SiMe3)3's Sb bonded to 3 Si", "eV": {"r²SCAN": 0.46, "HSE06": 0.48, "PBEsol": 0.46}, "initial-state_part_in_r²SCAN_eV": 1.16, "final-state_part_in_r²SCAN_eV": -0.7}], "in_r²SCAN": {"bader_charge_without_and_with_the_hole_e": [-0.35, -0.59], "species'_gain_of_bader_electrons_with_the_hole": 0.12, "correction_for_the_hole's_images_already_included_eV": 2.31}}, {"line": "C 1s", "atom": "C6", "which_is": "C in C8H23OSb2Si2, bonded to 2 H, O and C", "atoms_like_it_with_itself": 1, "bond_lengths_ang": {"H": [1.09, 1.1], "O": [1.44], "C": [1.51]}, "height_over_the_clean_face's_outermost_heavy_atom_ang": 2.1, "doubt": "Its energy was slow to settle, probably as electrons drifted into a level that the hole pulls down. So every functional's value may include some or all of that transfer, and a measured line may be split, or lie higher. ", "binding_energy_eV": {"r²SCAN": 291.85, "HSE06": 291.87, "PBEsol": 291.89}, "shifts": [{"from": "free Sb(OEt)3's C bonded to 2 H, O and C", "eV": {"r²SCAN": 0.06, "HSE06": 0.05, "PBEsol": 0.09}, "initial-state_part_in_r²SCAN_eV": 0.78, "final-state_part_in_r²SCAN_eV": -0.72}], "in_r²SCAN": {"bader_charge_without_and_with_the_hole_e": [0.51, -0.56], "species'_gain_of_bader_electrons_with_the_hole": 0.09, "correction_for_the_hole's_images_already_included_eV": 2.28}}, {"line": "C 1s", "atom": "C7", "which_is": "C in C8H23OSb2Si2, bonded to 3 H and C", "atoms_like_it_with_itself": 1, "bond_lengths_ang": {"H": [1.09, 1.09, 1.09], "C": [1.51]}, "height_over_the_clean_face's_outermost_heavy_atom_ang": 1.4, "doubt": "Its energy was slow to settle, probably as electrons drifted into a level that the hole pulls down. So every functional's value may include some or all of that transfer, and a measured line may be split, or lie higher. ", "binding_energy_eV": {"r²SCAN": 290.26, "HSE06": 290.26, "PBEsol": 290.28}, "shifts": [{"from": "free Sb(OEt)3's C bonded to 3 H and C", "eV": {"r²SCAN": -0.17, "HSE06": -0.17, "PBEsol": -0.18}, "initial-state_part_in_r²SCAN_eV": 0.62, "final-state_part_in_r²SCAN_eV": -0.79}], "in_r²SCAN": {"bader_charge_without_and_with_the_hole_e": [0.0, -1.1], "species'_gain_of_bader_electrons_with_the_hole": 0.05, "correction_for_the_hole's_images_already_included_eV": 2.24}}, {"line": "O 1s", "atom": "O8", "which_is": "surface O bonded to Si, and to Sb of the species", "atoms_like_it_with_itself": 1, "bond_lengths_ang": {"Si": [1.6], "species Sb": [1.96]}, "height_over_the_clean_face's_outermost_heavy_atom_ang": -0.4, "doubt": "Its energy was slow to settle, probably as electrons drifted into a level that the hole pulls down. So every functional's value may include some or all of that transfer, and a measured line may be split, or lie higher. ", "binding_energy_eV": {"r²SCAN": 536.7, "HSE06": 536.65, "PBEsol": 536.75}, "shifts": [{"from": "the substrate's own line", "eV": {"r²SCAN": -1.27, "HSE06": -1.3, "PBEsol": -1.19}, "initial-state_part_in_r²SCAN_eV": -0.32, "final-state_part_in_r²SCAN_eV": -0.95}], "in_r²SCAN": {"bader_charge_without_and_with_the_hole_e": [-1.48, -0.87], "correction_for_the_hole's_images_already_included_eV": 2.19}}], "agreement_of_the_functionals": {"shifts_whose_sign_they_agree_on": 9, "shifts_whose_sign_they_disagree_on": 0, "other_shifts_within_0.1_eV_of_zero_in_one_or_more": 1, "their_mean_span": "0.09 eV, or 12% of the shifts' mean size"}, "clean_face's_top_atoms'_binding_energies_in_r²SCAN_eV": ["O bonded to H and Si, 0.3 Å deep: 538.52", "Si bonded to 4 O, 1.4 Å deep: 108.74", "O bonded to 2 Si, 1.3 Å deep: 538.13", "Si bonded to 4 O, 1.8 Å deep: 108.64", "O bonded to 2 Si, 1.9 Å deep: 538.04", "Si bonded to 4 O, 2.3 Å deep: 108.73", "O bonded to 2 Si, 2.9 Å deep: 537.98", "Si bonded to 4 O, 2.9 Å deep: 108.63"], "structure": {"about": "In Å, with z along the outward normal. The atoms with lines are numbered, and the rest of the species and the slab's nearest atoms follow.", "cell_ang": [[12.857, 0.0, 0.0], [-2.052, 12.692, 0.0], [0.0, 0.0, 25.0]], "atoms": ["Sb1 0.00 0.00 0.00", "Si2 -3.21 -1.74 1.26", "O3 0.61 1.89 0.08", "C4 -1.50 3.45 2.62", "Sb5 -2.66 0.71 0.64", "C6 1.89 2.25 0.63", "C7 2.42 3.46 -0.10", "O8 -0.40 0.08 -1.91", "H 2.55 3.26 -1.17", "H 1.74 4.31 0.00", "H 3.39 3.75 0.31", "H 2.59 1.41 0.53", "H 1.76 2.48 1.69", "Si -1.90 1.65 2.92", "C -0.38 0.80 3.62", "C -3.31 1.49 4.15", "H -1.13 3.93 3.53", "H -0.74 3.56 1.84", "H -2.38 4.01 2.29", "H -0.54 -0.26 3.79", "H 0.49 0.91 2.96", "H -0.11 1.26 4.57", "H -3.03 1.94 5.11", "H -4.20 2.00 3.80", "H -3.57 0.45 4.34", "C -5.05 -1.84 1.59", "C -2.74 -2.80 -0.21", "C -2.28 -2.36 2.77", "H -5.63 -1.52 0.72", "H -5.34 -2.87 1.82", "H -5.34 -1.21 2.44", "H -3.06 -3.83 -0.05", "H -3.20 -2.44 -1.13", "H -1.66 -2.83 -0.37", "H -2.56 -3.40 2.96", "H -2.50 -1.78 3.66", "H -1.19 -2.34 2.61", "Si -0.59 -0.66 -3.32", "H -0.21 2.98 -0.90", "O 3.05 0.16 -1.50", "O -4.63 -1.26 -2.85", "O -0.04 0.37 -4.45", "O 1.94 1.77 -3.28", "O 0.25 -2.04 -3.37", "O -0.81 3.60 -1.38", "O -2.12 -1.08 -3.63", "O -6.22 -2.97 -1.50", "O -2.49 -6.14 -1.50", "H -3.66 2.70 -1.18", "O 4.52 1.92 -2.85", "O -3.48 -4.54 -3.27", "Si 3.26 0.91 -2.93", "O -0.89 -4.41 -2.83", "O 0.80 5.15 -2.83", "H 3.10 -0.81 -1.52", "H -5.92 -3.88 -1.40", "Si 0.75 1.79 -4.38", "O 3.31 5.32 -3.55", "Si -5.90 -2.25 -2.93", "Si -3.59 -0.45 -3.80", "Si -2.16 -5.41 -2.92"]}, "run_times": ["the ground state of a slab in VASP, in PBEsol and then r²SCAN and then HSE06, with its answer to a field (147 atoms): 5,229 s on 16 vCPUs (AMD EPYC).", "a core hole of a slab in VASP, in PBEsol and then r²SCAN and then HSE06, 8 runs (147 atoms): 1,509 to 2,858 s each on 16 vCPUs (AMD EPYC, Intel Xeon)."]}